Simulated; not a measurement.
{"fragment": "Ir(hfac)(CO)2", "formula": "IrC7HO4F6", "covered_by": "Zn*, 25 in the cell, or 15.5 a nm²", "abbreviations": {"hfac": "hexafluoroacetylacetonate, C5HO2F6"}, "face": "Ir(111)", "about": "Part of a network of reactions for the thermal atomic layer deposition of Ir on itself. The slab was cut from the crystal at rev-vdW-DF2's lattice (a = 3.859 Å), and is 11.1 Å thick, with its lowest 67% of atoms held. In rev-vdW-DF2's tests of this slab with Cl, CO and an adatom, a finer k-mesh than the energies' moved an energy of adsorption by up to 0.02 eV (1.0%), a wider cell (where the site was the same) by 0.05 eV (2.3%), and more held layers by 0.06 eV (2.9%), where the percentages are of those energies' mean size.", "method": "Plane-wave PAW DFT in our DFT code. rev-vdW-DF2 made the structures and vibrations, from starts that learned potentials proposed, and r²SCAN+rVV10, optB88-vdW and RPBE are single points on those structures. optB88-vdW is close kin to rev-vdW-DF2, so their agreement shows little. RPBE has no dispersion, so it binds large fragments too weakly, to the slab and to each other. A star marks what is adsorbed. Energies are electronic, with no zero-point energy unless they say so. PET-MAD ran with D3 dispersion. The slab is Ir150, with its lowest 100 atoms held, in a cell of 1.61 nm² by 30 Å, with a dipole correction. Its k-mesh is 2×2 shifted for structures and 3×3 shifted for energies, which are extrapolated from a Gaussian smearing of 0.2 eV. Each energy had a search for lower electronic states. rev-vdW-DF2's also tested for a magnet, and the other methods have spin only where it found one. In a bond or a structure the slab's atoms are marked (s) and the layer's (l), and z is from the slab's highest atom under the layer alone. Atoms count as bonded within 1.22 times the sum of their covalent radii plus 0.1 Å, and hollows of different stacking aren't told apart. Wavenumbers are with the slab held still, so by the reduced mass the stretch of a bond to one of its atoms is too low, by up to about half where that atom is much the lighter. The layer is held still too, so the stretch of a heavy atom's bond to one of its light atoms can be several times too low. The layer serves as the surface. Its atoms stay near their places in the lowest arrangement found in which all touch the slab, and none of the slab's moves by over about 1.8 Å. Each energy is taken against that layer alone. Whatever the equation names is added to the whole layer. Whether such a layer would form, or last at a process's temperature, isn't tested here.", "the_layer_alone_in_rev-vdW-DF2": {"copies_by_their_bonds": {"Zn to 3 Ir": 25}, "contacts_of_bonding_length_between_copies": {"Zn–Zn": 75}}, "known_errors": ["Against 9 binding energies of H, O and small molecules on Ru, Rh and Ir, derived from measurements, the mean absolute error was 0.33 eV (29% of the mean size) in rev-vdW-DF2, 0.49 (43%) in r²SCAN+rVV10, 0.33 (29%) in optB88-vdW and 0.29 (25%) in RPBE. In rev-vdW-DF2, all of them were too strong. RPBE's error is mostly that of NH₃ and two alkanes, which it binds too weakly or not at all. In rev-vdW-DF2, 7 differences between them of over 0.2 eV (0.61 on average) were 25% off, and 100% had the right sign. So rev-vdW-DF2 missed our pass mark (0.2 eV and 25%, with differences under 50% off and 85% right in sign). Trends between faces are barely tested. No measured case had a halogen, a precursor or a large ligand, or was on Mo or a compound.", "In all 26 whole reactions that were checked against tabulated enthalpies (of metal halides, carbonyls and RuO₄), all four methods put the way from the gaseous precursor to the film too far uphill, by a mean 1.6 to 1.9 eV a molecule (47% to 57% of the mean size). Their spread doesn't show this error, and how it's shared among the steps is unknown.", "That check is of clean faces. Among spectators only two values were checked, water's binding among O on Ru and CO's barrier to burning among O on Rh (with 0.44 of a layer, against the measured 0.5), and the mean absolute error was 0.18 eV (20% of the mean size) in rev-vdW-DF2, 0.33 (37%) in r²SCAN+rVV10, 0.18 (21%) in optB88-vdW and 0.27 (30%) in RPBE. These are too few for a pass.", "A lower arrangement may exist. A fragment that is no step's reactant has seldom had such a start.", "Of 161 random states and tops on covered faces, a search twice as long from another seed found one lower by over 0.1 eV for 29 (18%), by 1.12 eV at most, and only a higher one for 25. It found one for 1 of the 2 that had none.", "In 14 random cases with no spin in the narrower cells, VASP's r²SCAN+rVV10 gave the saddles' heights over their two ends within 0.008 eV of this program's on average (1.0% of their mean size), and 0.04 eV at worst."], "search": "The learned potential PET-MAD relaxed 112 starts, and then 96 changes to the lowest. The starts brought the free molecule down onto the layer, and as that could bond its centre to the surface, 72 more were docked. Another learned potential relaxed the lowest again, with more starts. DFT relaxed 5 of the proposed structures. The given state is from one that was taken from the path of a step.", "reaction": "Ir(hfac)(CO)2(g) → Ir(hfac)(CO)2*", "its_energy_eV": {"covered": {"rev-vdW-DF2": -1.1, "r²SCAN+rVV10": -1.7, "optB88-vdW": -1.33, "RPBE": 1.12, "range": "2.82 eV, 215% of their mean size (0.60 eV without RPBE)", "signs": "differ, but only by RPBE's"}, "clean": {"rev-vdW-DF2": -2.85, "r²SCAN+rVV10": -3.62, "optB88-vdW": -2.84, "RPBE": -0.07}}, "rise_from_the_clean_face_eV": {"rev-vdW-DF2": 1.75, "r²SCAN+rVV10": 1.91, "optB88-vdW": 1.52, "RPBE": 1.19, "range": "0.72 eV, 45% of their mean size (0.39 eV without RPBE)", "signs": "agree"}, "in_rev-vdW-DF2": {"bonded": "Ir to 3 Zn; O to 3 Zn", "bonded_on_the_clean_face": "Ir to 3 Ir; C to 1 Ir (×4)", "bonds_to_the_slab_Å": {"Ir1–Zn(l)": [2.87, 2.87, 2.92], "O11–Zn(l)": [2.06, 2.06, 2.09]}, "own_bonds_Å": {"Ir1–C2": 1.86, "C2–O3": 1.16, "Ir1–C4": 1.93, "C4–O5": 1.15, "Ir1–O6": 2.09, "O6–C7": 1.32, "C7–C8": 1.35, "Ir1–C10": 2.16, "C8–C10": 1.5, "C10–O11": 1.49, "C10–C12": 1.53, "C12–F13": 1.37, "C12–F14": 1.37, "C12–F15": 1.35, "C7–C16": 1.52, "C16–F17": 1.35, "C16–F18": 1.36, "C16–F19": 1.35}, "bader_charge_e": -1.47, "bader_charges_e": {"Ir1": 0.51, "C2": 0.92, "O3": -1.1, "C4": 0.95, "O5": -1.1, "O6": -1.08, "C7": 0.62, "C8": -0.05, "C10": 0.24, "O11": -1.08, "C12": 1.7, "F13": -0.63, "F14": -0.65, "F15": -0.63, "C16": 1.73, "F17": -0.61, "F18": -0.65, "F19": -0.64}, "work_function_eV": {"the_layer_alone": 4.69, "with_it": 5.25}, "wavenumbers_cm-1": "19 30 33 41 54 58 67 72 78 85 91 96 120 124 146 169 220 234 265 279 304 338 362 399 409 441 452 457 483 491 503 514 533 557 561 584 628 672 679 703 752 783 841 916 1027 1059 1069 1096 1100 1110 1193 1234 1328 1589 1976 2018 3099", "structure_Å": "Ir1 0.00 0.00 4.60; C2 -0.08 1.81 5.02; O3 -0.17 2.89 5.42; C4 -1.85 -0.22 5.08; O5 -2.88 -0.39 5.57; O6 0.20 -2.07 4.86; C7 1.44 -2.38 5.21; C8 2.48 -1.52 5.11; H9 3.49 -1.78 5.41; C10 2.15 -0.12 4.68; O11 2.74 0.12 3.33; C12 2.86 0.87 5.60; F13 4.21 0.65 5.64; F14 2.72 2.17 5.18; F15 2.40 0.81 6.87; C16 1.59 -3.77 5.81; F17 1.15 -3.77 7.10; F18 0.85 -4.70 5.15; F19 2.87 -4.19 5.82; Zn(l) -0.07 1.69 2.21; Zn(l) 1.26 -0.74 2.13; Zn(l) -1.43 -0.69 2.21; Zn(l) 2.73 1.83 2.18; Zn(l) 4.23 -0.76 2.21"}, "notes": ["Ir(hfac)(CO)2* is bound differently on the clean face (Ir to 3 Ir; C to 1 Ir (×4)), so the two faces' values are of unlike states."], "run_times": ["a search for a fragment's layers with the learned potential PET-MAD (179 atoms): 5,122 s on 16 vCPUs (AMD EPYC).", "anneals by molecular dynamics, and relaxations with a learned potential, and not DFT (175 atoms): 144 s on one shared H100.", "relaxations with a learned potential, and not DFT, 2 runs (175 to 194 atoms): 4 to 37 s each on one shared H100.", "rev-vdW-DF2 relaxation of a slab in our DFT code, 7 runs (175 to 194 atoms): 151 to 3,991 s each on 16 vCPUs (AMD EPYC, Intel Xeon).", "a run of our DFT code that needed more memory, 4 runs (175 to 194 atoms): 317 to 419 s each on 16 vCPUs (AMD EPYC, Intel Xeon).", "rev-vdW-DF2 single point on a slab in our DFT code, with a search for lower electronic states, 4 runs (175 to 194 atoms): 977 to 1,450 s each on 32 vCPUs (AMD EPYC, Intel Xeon).", "a search for a fragment's poses with the learned potential PET-MAD (194 atoms): 2,904 s on 16 vCPUs (AMD EPYC).", "r²SCAN+rVV10 single point on a slab in our DFT code, with a search for lower electronic states, 2 runs (175 to 194 atoms): 1,401 to 1,461 s each on 16 vCPUs (Intel Xeon).", "optB88-vdW single point on a slab in our DFT code, with a search for lower electronic states, 2 runs (175 to 194 atoms): 445 to 569 s each on 16 vCPUs (Intel Xeon).", "RPBE single point on a slab in our DFT code, with a search for lower electronic states, 2 runs (175 to 194 atoms): 221 to 851 s each on 16 vCPUs (AMD EPYC, Intel Xeon).", "rev-vdW-DF2 single point on a slab in our DFT code, with a search for lower electronic states (175 atoms): 119 s on 16 vCPUs (AMD EPYC).", "rev-vdW-DF2 force constants of an adsorbate by finite differences in our DFT code, 4 runs (194 atoms): 1,880 to 3,553 s each on 16 vCPUs (AMD EPYC, Intel Xeon)."]}